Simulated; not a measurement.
{"formula": "Hg5SeS4", "space_group": "P3m1", "property": "plasma frequency and Fermi velocity", "method": {"name": "r²SCAN+rVV10", "program": "The DFT code and BoltzTraP2 26.3.1", "known_error": "In our tests on 28 metals, its plasma frequencies missed the measured ones by 13% in the median and were mostly too high, most of all in the magnets Fe and FeSn, at 1.7 and 2.6 times the measured."}, "caution": "Some of these results are doubtful; see the notes after them.", "structure": {"cell": {"a": 4.202, "c": 34.363}, "sites": [["Hg", "1a", 0, 0, 0], ["Hg", "1a", 0, 0, 0.1966], ["Hg", "1a", 0, 0, 0.3932], ["Hg", "1a", 0, 0, 0.5898], ["Hg", "1a", 0, 0, 0.7948], ["Hg", "1b", "1/3", "2/3", 0.0983], ["Hg", "1b", "1/3", "2/3", 0.2949], ["Hg", "1b", "1/3", "2/3", 0.4915], ["Hg", "1b", "1/3", "2/3", 0.6876], ["Hg", "1b", "1/3", "2/3", 0.8927], ["Se", "1a", 0, 0, 0.7173], ["Se", "1a", 0, 0, 0.9223], ["S", "1a", 0, 0, 0.1219], ["S", "1a", 0, 0, 0.3185], ["S", "1a", 0, 0, 0.5152], ["S", "1b", "1/3", "2/3", 0.0236], ["S", "1b", "1/3", "2/3", 0.2202], ["S", "1b", "1/3", "2/3", 0.4169], ["S", "1b", "1/3", "2/3", 0.6136], ["S", "1b", "1/3", "2/3", 0.8186]], "relaxed_in": "r²SCAN+rVV10", "starting_structure": "a calculated one from the Alexandria database"}, "values": {"plasma_frequency_eV": null, "rms_fermi_velocity_1e5_m_per_s": null, "resistivity_times_mean_free_path_1e-16_ohm_m2": null}, "ground_state": {"method": "r²SCAN+rVV10", "program": "dft", "energy_above_hull_meV_per_atom": 45, "magnetic_order": "none"}, "notes_on_the_results": {"notes": ["BoltzTraP2 interpolated the bands from 7056 irreducible k-points. The sums over the Fermi surface are at 300 K, without spin–orbit coupling. The plasma frequency is Drude's, unscreened. All electrons are taken to have one mean free path λ, which isn't calculated. Correlations that make electrons heavier are left out. The figures below failed a check, so they are only a guide, and aren't given as values.", "The plasma frequency is 0.27 eV in the ab plane and 0.21 along c, with a root mean square of 0.25. The root-mean-square velocity is 2.86 × 10⁵ m/s. On their own k-mesh, these sums have 0.008 states per eV and atom at the Fermi level.", "The resistivity times λ is 2500 × 10⁻¹⁶ Ω m² in the ab plane and 6600 along c, with a harmonic mean of 3100. A product of over 999 isn't given as a value, since it is only rough, and the k-mesh's noise can make it far too low.", "With under 0.02 states per eV and atom at the Fermi level the sums are unsure, since the k-meshes may miss or misjudge such small pockets of carriers. The valence and conduction bands overlap by next to nothing, if at all, so the number of carriers depends strongly on the temperature.", "The remaining notes are on the crystal's structure and ground state.", "The ground state's bands, in r²SCAN+rVV10, touch or overlap only slightly, and that functional can close a real gap."]}, "run_times": {"this_property": ["r²SCAN+rVV10 single point with band energies, 19 runs (20 atoms, 144 k-points): from 24 s (bands at 19 k-points) to 7.0 min (bands at 1,176 k-points) on 16 vCPUs (AMD EPYC), summing to 69 min.", "BoltzTraP2, band interpolation and Boltzmann transport, 6 runs (20 atoms): from 2 s (7 bands, 19 irreducible k-points) to 30 s (8 bands, 2,114 irreducible k-points) on 4 vCPUs (AMD EPYC), summing to 49 s.", "BoltzTraP2, band interpolation and Boltzmann transport (20 atoms, 8 bands, 7,056 irreducible k-points): 4.3 min on 32 vCPUs (AMD EPYC).", "Together these used 21 vCPU-hours."]}}